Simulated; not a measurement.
{"material": "amorphous SiO₂/largely crystalline HfO₂ with an oxide layer of 75% Tc and 25% Te", "family": "dipole layers between amorphous silica and largely crystalline hafnia", "design": {"dopant": "Te", "codopant": "Tc", "share": 75}, "added_cations_1e14_per_cm2": {"Tc": 5.44, "Te": 1.81}, "method": "Learned potentials made this structure. NEP89 quenched the two films, and PET-MAD relaxed them, and then, with every mass set to 25 u, melted the middle of the stack at 5000 K, held it at 3200 K for 4.5 ps, cooled it to 1400 K in 9 ps and then to 100 K, and relaxed it. r²SCAN at 500 eV (PAW, Γ point, dipole correction) then relaxed it for up to 12 steps, towards 0.12 eV/Å. Atoms tagged 0 stayed where the potentials put them, and those tagged 2 moved as one body. The undoped stacks' and crystalline oxides' values were calculated beforehand in the DFT code, with the same PAW files. A threshold shift is the vacuum step of a blank, which is the same stack with a layer of HfO₂, less this stack's. In trials with Tc alone, no chain of bonds joined the silica to the hafnia in 8 of 11 cells. The shift of such a cell is that of two separate faces with the oxide between them, and not of a bonded gate stack.", "check_against_measurements": "This method missed its check: for six elements, differences between mean shifts were 0.32 V off, where 0.25 was allowed and predicting no change gives 0.44. That supports a large change's direction, and not its size. The other quantities are unchecked. No measured shift was compared for Tc. No measured shift was compared for Te.", "limits": "There is no silicon channel, gate metal or fixed charge, and the layer was put at the interface by hand. The potentials have no explicit long-range electrostatics. PET-MAD's energies favour large dipoles more than r²SCAN's do, so it probably exaggerates differences between layers. The slab's free faces can set its gap. The melt's height is fixed by an assumed volume for each oxide, which the added thickness mostly repeats.", "note": "This is one small glass. Its step scatters from glass to glass by 0.6 to 1.2 V, depending on the layer, so only the mean of many is a prediction. A state's shares are as the DFT code divides it among the atoms, and another division would give other shares.", "zero_of_the_shifts": "The blank only adds HfO₂ to HfO₂, which should shift nothing, yet its vacuum step lies 0.26 ± 0.05 V from that of the stack with no layer, for an unknown cause. So the zero of these shifts is unsure by about that much, and those from the blank were mostly more negative than the measured ones.", "left_out_of_the_mean_because": "the gap was under 0.2 eV", "r2SCAN": {"vacuum_step_hafnia_less_silica_eV": -2.856, "slab_gap_eV": 0.05, "highest_filled_state_shares": {"Si": 0.01, "O": 0.87, "Hf": 0.0, "Tc": 0.0, "Te": 0.12}, "lowest_empty_state_shares": {"Si": 0.0, "O": 0.46, "Hf": 0.03, "Tc": 0.51, "Te": 0.0}, "threshold_shift_V": 1.023, "largest_force_left_eV_per_angstrom": 0.35, "dopants": {"Tc": {"effective_coordination_number": 4.22, "oxygen_bond_angstrom": 1.74, "share_of_its_oxygens_on_Si": 0.08, "share_of_its_oxygens_on_Hf": 0.38}, "Te": {"effective_coordination_number": 3.01, "oxygen_bond_angstrom": 1.897, "share_of_its_oxygens_on_Si": 0.33, "share_of_its_oxygens_on_Hf": 0.5}}, "Si_O_Si_bridges": 45, "oxygens_on_one_Si": 6, "O_O_bonds": 0}, "structure_from_the_learned_potentials": {"cell_angstrom": [10.5, 10.5, 32.0], "elements": "Si O O O O Si O Si O O O O O O O O Si O O O O Si Si O Si Si Si Si O O O O O O O O O Si O O O Si Si O O O Si O Si Si Si Si O O Si O O O O O O O Si Si O O Si Si O Si O O Hf O O O Hf O O Hf O Hf Hf Hf O O O Hf Hf Hf O O O O O O O O O O O Hf O Hf Hf O O O Hf Hf O Hf O Hf O O O O O Hf Hf O O O O O Hf O O O O Hf Hf O Hf O O O O O O O Hf Hf Tc O O O O O Tc O O O Tc O Te O O O Tc O O O O Tc Te Tc O O O O O O O O O", "tags": "111110011001101000000000011101110111111111001001100110110110101100000001212111111121211212121212122122221121111111212222212221112212211122221222111111111111111111111111111111111", "positions_angstrom": [[1.526, 9.424, 11.484], [6.038, 3.488, 11.108], [8.539, 0.232, 13.134], [1.85, 7.798, 11.459], [3.948, 0.234, 10.198], [8.188, 0.898, 6.87], [1.486, 5.811, 5.221], [3.642, 0.914, 11.607], [0.425, 5.54, 12.332], [5.612, 6.841, 7.217], [10.018, 4.666, 8.48], [8.257, 3.578, 9.704], [0.886, 7.637, 20.872], [2.063, 1.444, 7.841], [8.663, 9.326, 10.566], [3.98, 1.221, 5.892], [5.26, 0.381, 6.463], [0.76, 6.857, 7.536], [5.217, 0.581, 8.063], [10.128, 4.132, 5.974], [8.543, 2.496, 7.196], [6.962, 6.324, 8.016], [1.515, 7.2, 6.13], [6.756, 0.891, 6.058], [4.861, 9.972, 9.172], [1.659, 6.159, 11.392], [9.514, 2.647, 10.192], [8.524, 1.845, 12.826], [9.312, 0.175, 5.896], [1.708, 3.519, 13.292], [7.864, 5.38, 11.623], [2.955, 5.201, 11.728], [3.102, 7.544, 6.344], [0.13, 9.55, 12.265], [5.071, 1.197, 12.336], [2.647, 10.317, 12.291], [6.232, 9.421, 9.81], [1.642, 6.037, 18.045], [1.36, 10.247, 10.063], [10.298, 1.721, 9.129], [6.492, 5.483, 9.336], [5.7, 2.694, 12.502], [1.259, 4.335, 5.934], [4.125, 8.691, 8.479], [1.418, 5.845, 9.823], [7.865, 5.227, 7.15], [2.407, 1.551, 6.211], [6.482, 3.041, 16.47], [0.291, 3.889, 12.565], [0.943, 5.465, 8.357], [9.067, 4.085, 7.229], [7.726, 9.187, 9.237], [8.715, 1.702, 11.225], [0.387, 9.993, 7.76], [9.023, 9.467, 12.169], [9.628, 2.994, 13.332], [1.448, 0.438, 5.515], [0.179, 3.4, 11.016], [4.514, 3.597, 13.202], [7.754, 7.709, 8.449], [8.523, 8.088, 12.873], [8.077, 10.421, 8.215], [7.132, 4.5, 10.451], [3.078, 3.732, 12.417], [0.643, 8.482, 5.577], [5.111, 9.277, 6.138], [0.287, 9.986, 6.137], [4.492, 8.036, 7.022], [2.027, 2.975, 5.477], [0.948, 0.635, 8.761], [1.867, 4.512, 7.437], [3.032, 2.42, 11.409], [8.391, 9.692, 25.241], [6.272, 7.832, 21.137], [4.51, 9.685, 26.727], [8.069, 0.888, 17.276], [10.162, 0.869, 22.586], [3.756, 1.679, 21.029], [5.861, 5.458, 17.733], [2.299, 6.047, 21.323], [2.713, 9.84, 19.336], [7.455, 6.134, 21.443], [0.556, 0.931, 26.338], [4.829, 7.907, 22.646], [7.276, 0.943, 24.957], [1.494, 0.993, 21.484], [8.728, 2.687, 23.113], [5.808, 0.938, 26.351], [7.495, 2.772, 21.386], [3.148, 6.176, 25.246], [8.805, 7.824, 21.206], [1.701, 9.678, 26.765], [3.518, 4.302, 21.263], [4.51, 6.18, 26.728], [3.47, 6.142, 23.097], [1.702, 6.176, 26.765], [6.65, 7.976, 16.869], [6.955, 6.192, 26.779], [1.705, 2.677, 26.764], [3.729, 2.639, 17.304], [4.56, 4.436, 24.763], [0.558, 7.929, 26.342], [4.556, 0.933, 24.766], [0.557, 4.429, 26.341], [2.051, 9.444, 21.288], [5.896, 9.635, 22.903], [4.513, 2.688, 26.72], [5.957, 2.736, 22.937], [7.32, 9.572, 21.348], [10.139, 7.798, 22.702], [9.138, 1.436, 20.94], [4.92, 0.952, 22.64], [5.519, 9.957, 19.754], [10.125, 4.352, 22.655], [9.803, 0.943, 24.754], [6.012, 6.191, 22.956], [9.808, 7.937, 24.758], [4.56, 7.928, 24.769], [9.76, 9.692, 26.712], [5.807, 4.438, 26.353], [8.393, 6.192, 25.246], [3.401, 7.85, 21.22], [7.278, 7.94, 24.961], [6.956, 2.69, 26.773], [6.953, 9.69, 26.77], [7.125, 2.669, 19.252], [4.931, 4.47, 22.68], [8.659, 9.778, 22.965], [2.029, 0.928, 24.95], [9.762, 6.187, 26.72], [8.827, 4.498, 21.152], [8.391, 2.693, 25.242], [3.146, 9.679, 25.248], [3.4, 9.828, 22.912], [9.83, 7.957, 19.369], [3.336, 2.682, 23.172], [9.805, 4.44, 24.757], [2.034, 7.927, 24.956], [7.278, 4.445, 24.962], [2.03, 4.428, 24.951], [8.198, 5.834, 16.374], [9.764, 2.688, 26.714], [5.809, 7.936, 26.355], [3.146, 2.68, 25.243], [4.314, 9.419, 18.656], [1.149, 4.168, 21.157], [1.942, 9.13, 14.904], [2.549, 5.903, 19.325], [5.807, 7.338, 12.198], [0.716, 9.499, 22.88], [2.309, 2.701, 21.578], [10.164, 9.294, 17.901], [0.065, 7.133, 15.029], [1.632, 4.575, 17.224], [2.125, 2.886, 17.682], [0.82, 2.65, 22.947], [7.234, 6.653, 13.019], [1.883, 2.579, 19.356], [9.056, 3.455, 17.42], [2.242, 7.101, 16.943], [7.643, 2.544, 17.575], [0.76, 6.085, 22.809], [0.143, 6.457, 18.383], [4.477, 7.761, 18.478], [4.505, 10.169, 17.164], [7.161, 6.505, 17.515], [9.701, 0.359, 18.96], [1.688, 7.508, 15.231], [1.197, 1.796, 16.811], [6.569, 0.961, 21.382], [6.304, 4.489, 21.113], [8.225, 9.752, 19.481], [7.101, 2.493, 13.294], [8.686, 6.167, 23.133], [8.011, 6.742, 19.127], [0.101, 9.83, 20.346], [2.599, 6.584, 14.152]]}, "structure_after_r2SCAN": {"cell_angstrom": [10.5, 10.5, 32.0], "elements": "Si O O O O Si O Si O O O O O O O O Si O O O O Si Si O Si Si Si Si O O O O O O O O O Si O O O Si Si O O O Si O Si Si Si Si O O Si O O O O O O O Si Si O O Si Si O Si O O Hf O O O Hf O O Hf O Hf Hf Hf O O O Hf Hf Hf O O O O O O O O O O O Hf O Hf Hf O O O Hf Hf O Hf O Hf O O O O O Hf Hf O O O O O Hf O O O O Hf Hf O Hf O O O O O O O Hf Hf Tc O O O O O Tc O O O Tc O Te O O O Tc O O O O Tc Te Tc O O O O O O O O O", "tags": "111110011001101000000000011101110111111111001001100110110110101100000001212111111121211212121212122122221121111111212222212221112212211122221222111111111111111111111111111111111", "positions_angstrom": [[1.513, 9.416, 11.481], [6.032, 3.513, 11.129], [8.536, 0.23, 13.135], [1.83, 7.79, 11.452], [3.94, 0.231, 10.199], [8.188, 0.898, 6.87], [1.486, 5.811, 5.221], [3.626, 0.904, 11.607], [0.398, 5.531, 12.333], [5.612, 6.841, 7.217], [10.018, 4.666, 8.48], [8.25, 3.58, 9.713], [0.187, 7.212, 21.28], [2.063, 1.444, 7.841], [8.665, 9.328, 10.556], [3.98, 1.221, 5.892], [5.26, 0.381, 6.463], [0.76, 6.857, 7.536], [5.217, 0.581, 8.063], [10.128, 4.132, 5.974], [8.543, 2.496, 7.196], [6.962, 6.324, 8.016], [1.515, 7.2, 6.13], [6.756, 0.891, 6.058], [4.861, 9.972, 9.172], [1.639, 6.155, 11.395], [9.503, 2.639, 10.188], [8.505, 1.842, 12.818], [9.312, 0.175, 5.896], [1.681, 3.505, 13.301], [7.891, 5.387, 11.619], [2.931, 5.214, 11.798], [3.102, 7.544, 6.344], [0.119, 9.533, 12.277], [5.057, 1.194, 12.33], [2.636, 10.302, 12.299], [6.231, 9.42, 9.815], [0.922, 5.523, 18.394], [1.353, 10.249, 10.07], [10.29, 1.714, 9.13], [6.495, 5.496, 9.345], [5.681, 2.691, 12.5], [1.259, 4.335, 5.934], [4.125, 8.691, 8.479], [1.431, 5.811, 9.831], [7.865, 5.227, 7.15], [2.407, 1.551, 6.211], [5.884, 2.757, 16.864], [0.272, 3.881, 12.558], [0.943, 5.465, 8.357], [9.067, 4.085, 7.229], [7.723, 9.188, 9.227], [8.695, 1.7, 11.223], [0.387, 9.993, 7.76], [9.012, 9.466, 12.154], [9.602, 2.994, 13.327], [1.448, 0.438, 5.515], [0.171, 3.382, 11.019], [4.49, 3.575, 13.216], [7.754, 7.709, 8.449], [8.484, 8.09, 12.848], [8.077, 10.421, 8.215], [7.132, 4.508, 10.453], [3.055, 3.719, 12.433], [0.643, 8.482, 5.577], [5.111, 9.277, 6.138], [0.287, 9.986, 6.137], [4.492, 8.036, 7.022], [2.027, 2.975, 5.477], [0.948, 0.635, 8.761], [1.867, 4.512, 7.437], [3.01, 2.413, 11.421], [7.666, 9.306, 25.664], [5.601, 7.481, 21.586], [3.785, 9.299, 27.151], [7.197, 0.432, 17.744], [9.384, 0.487, 23.052], [3.006, 1.365, 21.445], [4.984, 5.266, 18.293], [1.609, 5.664, 21.699], [2.275, 9.766, 19.873], [6.753, 5.757, 21.848], [-0.169, 0.544, 26.762], [4.132, 7.538, 23.052], [6.55, 0.557, 25.381], [0.725, 0.633, 21.895], [8.002, 2.304, 23.533], [5.082, 0.552, 26.775], [6.77, 2.356, 21.778], [2.423, 5.79, 25.67], [8.148, 7.452, 21.64], [0.976, 9.292, 27.189], [2.768, 3.882, 21.715], [3.785, 5.793, 27.152], [2.775, 5.764, 23.491], [0.977, 5.789, 27.189], [6.06, 7.7, 17.496], [6.23, 5.805, 27.203], [0.98, 2.29, 27.188], [3.282, 2.51, 18.238], [3.835, 4.049, 25.187], [-0.167, 7.542, 26.766], [3.831, 0.547, 25.19], [-0.168, 4.042, 26.765], [1.348, 9.04, 21.586], [5.191, 9.276, 23.306], [3.788, 2.301, 27.144], [5.229, 2.338, 23.336], [6.648, 9.243, 21.726], [9.456, 7.383, 23.129], [8.364, 0.908, 21.422], [4.192, 0.549, 23.062], [5.057, 9.438, 19.938], [9.381, 3.975, 23.093], [9.078, 0.556, 25.178], [5.312, 5.822, 23.376], [9.082, 7.551, 25.182], [3.835, 7.542, 25.192], [9.035, 9.306, 27.136], [5.082, 4.052, 26.777], [7.668, 5.805, 25.67], [2.703, 7.454, 21.595], [6.553, 7.554, 25.385], [6.231, 2.303, 27.197], [6.228, 9.303, 27.194], [6.516, 2.402, 19.65], [4.238, 4.104, 23.103], [7.921, 9.407, 23.415], [1.304, 0.542, 25.374], [9.036, 5.8, 27.143], [8.124, 4.09, 21.575], [7.666, 2.306, 25.666], [2.421, 9.293, 25.672], [2.676, 9.454, 23.27], [9.144, 7.471, 19.771], [2.6, 2.243, 23.59], [9.08, 4.054, 25.181], [1.308, 7.54, 25.38], [6.553, 4.059, 25.386], [1.304, 4.041, 25.375], [7.335, 5.368, 16.864], [9.038, 2.302, 27.138], [5.084, 7.549, 26.779], [2.421, 2.294, 25.667], [3.705, 9.26, 18.912], [0.422, 3.709, 21.566], [1.154, 9.034, 15.931], [1.824, 5.464, 19.703], [5.788, 7.202, 12.37], [-0.034, 9.135, 23.152], [1.542, 2.282, 22.034], [9.313, 8.683, 18.091], [-0.587, 6.996, 15.247], [0.89, 4.005, 17.683], [1.614, 2.445, 18.251], [0.107, 2.274, 23.433], [7.308, 6.588, 13.061], [1.076, 2.111, 19.855], [8.508, 2.848, 17.754], [1.492, 6.45, 17.185], [6.986, 2.15, 17.965], [0.076, 5.663, 23.201], [-0.562, 5.98, 18.776], [3.501, 7.661, 18.462], [3.861, 10.235, 17.555], [6.398, 6.138, 18.029], [9.033, -0.222, 19.065], [0.997, 7.385, 15.663], [1.081, 1.216, 17.245], [5.75, 0.577, 21.703], [5.592, 4.114, 21.547], [7.653, 9.255, 19.892], [7.079, 2.48, 13.299], [7.999, 5.765, 23.546], [7.312, 6.242, 19.637], [-0.353, 9.35, 20.366], [2.029, 6.934, 14.413]]}, "run_times": ["melt and quench of 2 cells with the learned potential PET-MAD, 64 runs (177 atoms): 2,347 to 5,969 s each on 4 vCPUs (AMD EPYC, Intel Xeon).", "r²SCAN relaxation, 125 runs (177 atoms): 145 to 1,381 s each on 16 vCPUs (AMD EPYC, Intel Xeon).", "HSE06 single point, 3 runs (177 atoms): 746 to 1,164 s each on 16 vCPUs (AMD EPYC)."]}